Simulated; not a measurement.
{"formula": "Pd5Pt", "space_group": "P-6m2", "property": "band gap", "method": {"name": "HSE06, without phonons or spin–orbit coupling", "program": "dft", "known_error": "In our tests HSE06 closed several narrow gaps, of up to 0.3 eV, and an optical one of 0.75 eV. A zero can also be false where the real crystal has a lower symmetry."}, "caution": "The crystal's structure or ground state is in some doubt; see the notes after the results.", "structure": {"cell": {"a": 2.744, "c": 13.879}, "sites": [["Pd", "1a", 0, 0, 0], ["Pd", "2g", 0, 0, 0.3319], ["Pd", "2h", "1/3", "2/3", 0.1659], ["Pt", "1d", "1/3", "2/3", 0.5]], "relaxed_in": "r²SCAN", "starting_structure": "a calculated one from the Alexandria database"}, "values": {"band_gap_eV": 0.0}, "ground_state": {"method": "r²SCAN", "program": "dft", "energy_above_hull_meV_per_atom": 44, "band_gap_eV": 0.0, "band_gap_with_spin_orbit_eV": 0.0, "magnetic_order": "ferromagnetic"}, "notes_on_the_results": {"notes": ["Neither spin has a gap at the Fermi level in HSE06.", "The remaining notes are on the crystal's structure and ground state.", "Another structure of this formula, one built by analogy with a form of Pd₄PtBi, in space group C2/m, lies 42 meV per atom below the crystal.", "DFT often gives a metal weak moments that the real one lacks, so this one's may not be real."]}, "run_times": {"this_property": ["HSE06 single point with band energies (6 atoms, 200 k-points, bands at 5 k-points, spin-polarised): 40 s on 16 vCPUs (AMD EPYC).", "HSE06 single point (6 atoms, 200 k-points, spin-polarised): 26 s on 16 vCPUs (Intel Xeon).", "Together these used 18 vCPU-minutes."]}}